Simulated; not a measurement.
{"formula": "Ag2GaAlTe4", "space_group": "I-4", "property": "self-trapping of a carrier as a small polaron", "of": {"carrier": "hole"}, "method": {"name": "r²SCAN+rVV10 supercell at one k-point, searched from several distortions in PBEsol, with the carrier's self-interaction avoided by taking its energy from an orbital of the distorted, neutral cell and its forces from a run with a twentieth of it", "program": "VASP 6.6.1, with our DFT code for the permittivities", "known_error": "In 34 cases in oxides and halides, of which only three were free holes, it agreed with measurement on whether a carrier traps itself."}, "notes": ["A starting distortion around a single atom was calculated for Te and Ag, and for no other element.", "Only a few of the crystal's bonds and sites were distorted, so a trap elsewhere isn't ruled out.", "The values leave out spin–orbit coupling.", "The remaining notes are on the crystal's structure and ground state.", "r²SCAN+rVV10 puts Cu's and Ag's filled d levels too high, so such a compound's gap is typically 0.6 to 1.1 eV too narrow, and can close.", "With spin–orbit coupling a gap in r²SCAN+rVV10 is usually too narrow, so it needn't be nearer the real one than the gap without."], "values": {"trapping_energy_eV": 0.0}, "structure": {"cell": {"a": 6.339, "c": 12.021}, "sites": [["Ag", "2a", 0, 0, 0], ["Ag", "2c", 0, 0.5, 0.25], ["Ga", "2b", 0, 0, 0.5], ["Al", "2d", 0, 0.5, 0.75], ["Te", "8g", 0.2305, 0.25, 0.6254]], "relaxed_in": "r²SCAN+rVV10", "starting_structure": "a calculated one from the Open Quantum Materials Database"}, "ground_state": {"method": "r²SCAN+rVV10", "program": "our DFT code", "energy_above_hull_meV_per_atom": 1, "magnetic_order": "none"}, "notes_on_the_results": {"notes": ["The supercell has 48 atoms, and its images lie 11.7 Å apart. In that cell, at one mean-value k-point, away from Γ, VASP relaxed six starting distortions with PBEsol, in which none bound the hole, and then the likeliest of them with r²SCAN+rVV10. In r²SCAN+rVV10, at that k-point, the undistorted cell's highest filled orbital is 65% on Te and 30% on Ag, counting only what lies within spheres about the atoms.", "No self-trapped hole was found. From the likeliest starting structure it spread too far to count as localised in both functionals, even when the forces that it exerts on the atoms were artificially increased. So the trapping energy is given as 0. A large polaron, wider than the cell, isn't ruled out."]}, "run_times": {"this_property": ["Our DFT code, r²SCAN single point, 2 runs (8 atoms): 11 s (36 k-points) and 14 s (144 k-points) on 4 vCPUs.", "Our DFT code, r²SCAN single point with band energies, 2 runs (8 atoms, 36 k-points): 11 s (bands at 18 k-points) and 19 s (bands at 62 k-points) on 4 vCPUs (AMD EPYC).", "Our DFT code, r²SCAN DFPT Γ-point phonons, permittivity and Born charges with their ground state (8 atoms, 5×5×5 k-mesh, 7×7×7 k-mesh for the density and further k-points of its own for the field's response): 86 s on 16 vCPUs (AMD EPYC).", "pydefect, finite-size charge corrections: 2 s on 4 vCPUs (Intel Xeon)."]}}